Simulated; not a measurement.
{"formula": "Pd5Cu2Au", "space_group": "I4/mmm", "property": "electric field gradients and quadrupole couplings", "method": {"name": "r²SCAN", "program": "our DFT code", "known_error": "These runs use's own PAW data, which differ from the ground state's."}, "notes": ["The gradients are for atoms at rest. Vzz is the tensor's principal value of largest size. A coupling is the size of eQVzz/h, for the isotope's tabulated quadrupole moment Q (Stone, IAEA, INDC(NDS)-0833, 2021). A site's number counts its element's sites in the structure's order.", "Spin–orbit coupling is left out, which can move the gradients at and beside Au. In our tests it moved some heavy elements' by next to nothing, and Bi's in Bi₂Se₃ by over half."], "caution": "Some of these results are doubtful; see the notes after them.", "structure": {"cell": {"a": 5.441, "c": 7.813}, "sites": [["Pd", "2a", 0, 0, 0], ["Pd", "8f", 0.25, 0.25, 0.25], ["Cu", "4c", 0, 0.5, 0], ["Au", "2b", 0, 0, 0.5]], "relaxed_in": "r²SCAN", "starting_structure": "a calculated one from the Alexandria database"}, "values": {"sites": {"Pd1": {"Vzz_1e21_V_per_m2": -0.32, "asymmetry": 0.0, "isotope": "105Pd", "quadrupole_coupling_size_MHz": 5.13, "highest_NQR_line_MHz": 1.54}, "Pd2": {"Vzz_1e21_V_per_m2": -2.78, "asymmetry": 0.08, "isotope": "105Pd", "quadrupole_coupling_size_MHz": 44.4, "highest_NQR_line_MHz": 13.3}, "Cu": {"Vzz_1e21_V_per_m2": null}, "Au": {"Vzz_1e21_V_per_m2": -4.57, "asymmetry": 0.0, "Vzz_axis": "along c", "isotope": "197Au", "quadrupole_coupling_size_MHz": 60.4, "highest_NQR_line_MHz": 30.2}}}, "ground_state": {"method": "r²SCAN", "program": "our DFT code", "energy_above_hull_meV_per_atom": 19, "magnetic_order": "none"}, "notes_on_the_results": {"notes": ["In 10²¹ V/m², Vzz comes out as +0.22 (asymmetry 0.97) at Cu. That isn't given as a value, since it changes much with the k-points.", "By Löwdin's projections in our DFT code, Au's d orbitals hold 9.71 electrons, and dxy + dx²−y² − (dxz + dyz)/2 − dz² is +0.02, with z along the axis of Vzz. These counts move charge from anions to cations, so they compare only between sites with like neighbours, and to about 0.03 electron. A positive imbalance makes Vzz more positive, but uneven p orbitals, which aren't counted, often outweigh it.", "The gradient at Pd1 and Pd2 is what is left of large parts that cancel. In our repeats of gradients over 0.3 × 10²¹ V/m² that passed our other checks, our DFT code's and VASP's sizes differed by over a quarter at 3 of 36 sites of Pd.", "The gradient at Au is less sure than the known error says. Those of linear gold(I) were 11 to 38% too small, and those of square-planar gold(III) up to 1.9 mm/s off, most of all where the measured one is near zero.", "At Pd1 and Pd2, a coarser mesh of k-points may change the gradient by up to a quarter, or by 0.04 × 10²¹ V/m² where it is small.", "Where the asymmetry is near 1, Vzz's sign and axis say little."]}, "run_times": {"this_property": ["Our DFT code, r²SCAN single point with electric field gradients (8 atoms, 15×15×15 k-mesh): 58 s on 4 vCPUs (Intel Xeon).", "Our DFT code, r²SCAN single point with electric field gradients on a coarser k-mesh as a check (8 atoms, 12×12×12 k-mesh): 35 s on 4 vCPUs (Intel Xeon).", "Our DFT code, r²SCAN single point (8 atoms, 9×9×9 k-mesh): 23 s on 4 vCPUs (AMD EPYC).", "Together these used 7.7 vCPU-minutes."]}}